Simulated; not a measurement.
{"formula": "InTiVF6", "space_group": "C2/c", "property": "effective masses", "method": {"name": "r²SCAN+U without spin–orbit coupling or phonons, as the bare bands' conductivity masses, averaged over each edge's carriers at 300 K", "program": "The DFT code and BoltzTraP2 26.3.1"}, "notes": ["A carrier's mass is the harmonic mean over directions.", "The distance to the next band is the least at one k-point, among the states within 0.1 eV of the edge.", "Spin–orbit coupling on its heavy atoms can change the masses markedly.", "The moments are held in their order, which a real crystal may have lost at 300 K. Another order, even of nearly the same energy, can halve or double a heavy mass.", "Values are capped at 50 mₑ. A heavier mass is only rough, and the interpolation's noise can make it far too light.", "These masses can depend strongly on the U, and with the same U two codes differed by a quarter in one of our tests. Real carriers in such a crystal may hop as small polarons, which are left out.", "The remaining notes are on the crystal's structure and ground state.", "The crystal's structure is within 0.1 Å of space group P-31c.", "In our tests on five chlorides and bromides, the gap in r²SCAN with a U was up to 1.5 eV too narrow. We have tested no fluoride, whose gap may be several eV too narrow.", "r²SCAN+U can choose the wrong magnetic order, or give one to a crystal that really has none.", "With a U, an order of the d orbitals can distort a crystal far more than it really does."], "caution": "Some of these results are doubtful; see the notes after them.", "values": {"electron_mass_mₑ": "over 50", "electron_masses_by_direction_mₑ": {"at 19° from [10−1]": "over 50", "at 21° from [101]": "over 50", "along b": "over 50"}, "electron_density_of_states_mass_mₑ": 29, "effective_density_of_conduction_states_at_300_K_per_cm3": 3.9e+21, "distance_to_the_next_conduction_band_of_its_spin_eV": 0.0, "hole_mass_mₑ": "over 50", "hole_masses_by_direction_mₑ": {"at 13° from a": "over 50", "at 13° from the normal to the ab plane": "over 50", "along b": "over 50"}, "hole_density_of_states_mass_mₑ": 23, "effective_density_of_valence_states_at_300_K_per_cm3": 2.8e+21, "distance_to_the_next_valence_band_of_its_spin_eV": 0.0}, "structure": {"cell": {"a": 5.479, "b": 9.568, "c": 11.656, "beta": 90.37}, "sites": [["In", "4a", 0, 0, 0], ["Ti", "4e", 0, 0.3359, 0.25], ["V", "4e", 0, 0.6692, 0.25], ["F", "8f", 0.1275, 0.4949, 0.1596], ["F", "8f", 0.1704, 0.191, 0.1597], ["F", "8f", 0.1913, 0.1818, 0.6567]], "relaxed_in": "r²SCAN+U (U = 1.4 eV on Ti and 1 eV on V)", "starting_structure": "a calculated one from the Alexandria database"}, "ground_state": {"method": "r²SCAN+U", "program": "dft", "energy_above_hull_meV_per_atom": 75, "magnetic_order": "antiferromagnetic"}, "notes_on_the_results": {"notes": ["Electrons: 57 mₑ at 19° from [10−1], 140 at 21° from [101] and 500 along b, with a harmonic mean of 110. Their density-of-states mass, with all bands and valleys, is 29.1 mₑ. At the edge's own wavevector, the next band of its spin lies 0.02 eV higher. Among the states within 0.1 eV of the edge, that vertical distance falls to zero.", "Holes: 56 mₑ at 13° from a, 170 at 13° from the normal to the ab plane and 500 along b, with a harmonic mean of 120. Their density-of-states mass, with all bands and valleys, is 23.4 mₑ. At the edge's own wavevector, the next band of its spin lies 0.04 eV lower. Among the states within 0.1 eV of the edge, that vertical distance falls to zero.", "The gap of these bands, 1.55 eV, is well under HSE06's, 2.79, but HSE06 can overstate the gaps of such compounds, so either may be the nearer.", "The magnetic cell is twice as large as the crystal's primitive cell. That folds the bands, so the next band can be the same one, brought from another wavevector.", "The interpolation failed our checks on a uniform k-mesh of 96 points, so these masses are from one of 240, with any finer points near the band edges.", "The remaining notes are on the crystal's structure and ground state.", "The crystal's relaxation began in space group P-31c with 18 atoms in the primitive cell, and didn't keep that symmetry."], "on_the_method": {"known_error": "We have no test on magnets or on bands as narrow as its electrons' and holes', whose masses depend strongly on the functional and the U, and whose real carriers often hop as small polarons."}}, "run_times": {"this_property": ["r²SCAN+U single point with band energies, 8 runs (36 atoms, 64 k-points, spin-polarised): from 38 s (bands at 33 k-points) to 2.8 min (bands at 320 k-points) on 16 vCPUs (AMD EPYC), summing to 15 min.", "BoltzTraP2, band interpolation and Boltzmann transport, 2 runs (36 atoms, 20 bands): 4 s (33 irreducible k-points) and 5 s (195 irreducible k-points) on 4 vCPUs (AMD EPYC).", "Together these used 4.0 vCPU-hours."]}}